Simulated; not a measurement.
{"formula": "LaMn2Al2C", "space_group": "P4/mmm", "property": "magnetocrystalline anisotropy and orbital moments", "method": {"name": "r²SCAN with spin–orbit coupling, in the projected form, by second variation, summed by tetrahedra, without the spins' canting", "program": "dft", "known_error": "On 20 ferromagnetic metals in our tests, given their measured structures and orders, it had the measured easy direction for 16 and the anisotropy constant within a factor of two for 10, but another order can reverse its sign. r²SCAN has no unique form for spins that can tilt. On 60 random magnets with small cells, in the DFT code but with smearing, older PAW data and coarser k-meshes, the spin–orbit part in its multicollinear form, which we trust less, differed from the projected form's by a median of 21%, and had the other sign for 6."}, "notes": ["These values belong to the calculated collinear order, which may well not be the real one, and another order would have others.", "In the calculated order, spins are parallel out to 4.11 Å, and opposed in 1/3 of the Mn–Mn pairs at 5.82 Å and in half at 6.50 Å. The real crystal's pattern can be another.", "The anisotropy is for 0 K, and includes the dipolar energy. We haven't tested the orbital moments against measurements.", "The remaining notes are on the crystal's structure and ground state.", "r²SCAN can give a metal moments that are too large, or that the real one lacks, and can choose the wrong order."], "values": {"anisotropy_constant_MJ_per_m3": -0.13, "anisotropy_energy_meV_per_magnetic_atom": -0.039, "easy_plane_at_right_angles_to": "c", "direction_is_clear_of_the_k_point_error": true, "orbital_moments_μB": {"spins along c": {"Mn": 0.004, "Al": -0.005, "C": -0.004}, "spins along a": {"Mn": 0.011, "Al": -0.001, "C": 0.0}}}, "structure": {"cell": {"a": 4.114, "c": 5.818}, "sites": [["La", "1a", 0, 0, 0], ["Mn", "2e", 0, 0.5, 0.5], ["Al", "2h", 0.5, 0.5, 0.2294], ["C", "1b", 0, 0, 0.5]], "relaxed_in": "r²SCAN", "starting_structure": "a calculated one from the Alexandria database"}, "ground_state": {"method": "r²SCAN", "program": "dft", "energy_above_hull_meV_per_atom": 97, "magnetic_order": "antiferromagnetic"}, "notes_on_the_results": {"notes": ["Spin–orbit coupling is added to the collinear state by second variation. In r²SCAN the spin moments within atomic spheres are Mn ±2.78, Al ±0.12, C ±0.29 μB.", "The spins lie in the plane at right angles to c. Along c they cost 0.0392 meV per magnetic atom more, so K = −0.128 MJ/m³, to within about 0.008 from the k-points and how they are summed.", "In meV per magnetic atom, the energy along a less that along c is made of +0.079 from spin–orbit coupling in second variation with smearing, −0.005 from removing the smearing and −0.113 from the dipolar fields between the atoms (without a sample's shape). Half the change in each element's spin–orbit energy is La −0.011, Mn +0.086, Al +0.007, C +0.000. That splits what two elements cause together equally between them, and would add up to the first part if second order were exact.", "Orbital moments are means over a site's atoms, projected on orthogonalised (Löwdin) atomic orbitals, in second variation, and positive where parallel to the atom's spin.", "The dipolar part is summed over the spin density of the run without spin–orbit coupling. It leaves out each atom's field on itself, taking an atom to be all the points that lie nearest to it. With touching spheres as the atoms, it would be −0.104 meV per magnetic atom, in place of −0.113.", "In its projected form, r²SCAN sees the spin density only along the direction that is being tested, so a tilt of the spins away from that direction has no exchange field. Symmetry lets the spins cant when they lie along some of these directions. The projected form leaves out the energy of that canting, which can exceed the whole anisotropy, and reverse its sign.", "The finest k-mesh has 1,600 points. The directions' energies are summed on it by tetrahedra, which have no smearing but converge more slowly with the k-mesh. The density, the spin and orbital moments and the elements' shares have a Gaussian smearing of 0.1 eV. The PAW data and the cutoff, of 528 eV, are the defaults of the DFT code."]}, "run_times": {"this_property": ["r²SCAN single point (12 atoms, 200 k-points, spin-polarised): 13 s on 4 vCPUs (Intel Xeon).", "NumPy and SciPy, dipolar sum over the spin density: 4 s on 4 vCPUs (Intel Xeon).", "r²SCAN single point with force-theorem magnetic anisotropy, continued from the converged state (12 atoms, 200 k-points, 1,600-point k-mesh for the non-self-consistent bands, spin-polarised): 2.8 min on 4 vCPUs (Intel Xeon).", "Together these used 12 vCPU-minutes."]}}